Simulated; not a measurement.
{"title": "Selective deposition: HfCl₄ [hafnium tetrachloride] on a layer of the inhibitor hexyne [3-hexyne] on amorphous Ta₂O₅ with 4.7 OH per nm²", "layer": {"each_molecule_binds_by": "hexyne + H* → C₆H₁₁*", "molecules_in_the_full_cell": 4, "molecules_per_nm2": 3.1, "note": "The layer is taken as given here, whether or not it would form and last at a process's temperature."}, "notation": "A star marks what is bound to the surface, and an inhibitor's group is written as its formula in square brackets.", "series": [{"series": "Selective deposition: HfCl₄ [hafnium tetrachloride] on a layer of hexyne [3-hexyne] on each surface", "what_changes": "the surface"}, {"series": "Selective deposition: each precursor on a layer of hexyne [3-hexyne] on amorphous Ta₂O₅ with 4.7 OH per nm²", "what_changes": "the precursor"}, {"series": "Selective deposition: HfCl₄ [hafnium tetrachloride] on a layer of each inhibitor on amorphous Ta₂O₅ with 4.7 OH per nm²", "what_changes": "the inhibitor"}], "method": {"slab": "The slab was cut from a glass that the learned potential PET-MAD-S 1.6 quenched from the melt, and that r²SCAN+rVV10 relaxed to zero stress. Its lower part is held, and carries three split water molecules. That potential placed the water, and annealed the slab, and r²SCAN+rVV10 then chose among several forms. Learned potentials proposed the layer's packing. For this record DFT relaxed all but the 49 held atoms of the slab's 166 (Ta₂₄C₂₄H₅₂O₆₆), in a periodic cell of 11.13 by 11.42 Å at 92° (1.27 nm²) that is 32.5 Å high. Those atoms and that height are the full layer's.", "dft": "Plane-wave PAW DFT, with a cutoff of 540 eV (around which the plane waves fade out), the Γ point alone, Gaussian smearing of 0.01 eV and a dipole correction. Each gas is one molecule in a box, at the same cutoff. Structures were converged on r²SCAN+rVV10's own forces, to 0.05 eV/Å, or at worst 0.1, unless a doubt says otherwise, by our optimiser, in which a learned potential only chooses the next point. Each energy is then a single point with a search for lower electronic states, magnetic ones included. The values in HSE06-D3(BJ), optB88-vdW, rev-vdW-DF2 and ωB97M-V are such single points on r²SCAN+rVV10's structures, and not those methods' own minima or saddles.", "search": "The structures were proposed by the potential PET-MAD (PET-MAD-S 1.6, learned from r²SCAN without spin), with D3(BJ) added. For binding, the whole precursor was dropped on the layer from up to 32 starts, and the lowest were briefly annealed with the layer. A reaction's own start counts as bound too, unless the potential's way in to it has a hump that would hinder it. A lower start behind such a hump is noted, or listed as a reaction if it binds by over 1.8 eV. Each search's energies count from the lowest, in DFT, of a few forms of the layer alone, among them any lower one that it had itself made. These reactions were searched, unless a note says otherwise: the sort that is fastest on the clean face and up to two others, at the roomiest places that the layer leaves, and the likeliest of a few sorts of attack on the inhibitor. For each, the precursor was lowered into the layer from up to 32 starts, held with its bonds half made, and annealed. The lowest structures were climbed to saddles, or scanned along those bonds. Where the top was low, the precursor was also drawn back out by stages, to look for a higher point on its way in. DFT then converged the best path's top and its products, but didn't follow the path between them. A saddle has a negative curvature in DFT along the reacting bonds, and may have soft unstable motions besides. Where none was reached, the top is a structure that springs held, without the springs' energy, which can lie above or below the true saddle. Where the way in has a top too, the values are for the one whose free energy at 500 K is estimated to be higher, and each rate takes whichever is higher by its own method and temperature. A second learned potential also annealed some of the best structures, and its structure is used where DFT found that clearly lower. A lower pose or path, or another reaction altogether, may exist.", "states": "All of these are r²SCAN+rVV10's, unless a key names another method. An atom's number is its place in the cell, and a bonded neighbour is any atom within about 1.3 times the sum of the covalent radii, which at a saddle can be a mere contact. Energies count from the surface before the step, with any arriving gas far away. A slab's gap and edges are those of the whole thin slab at its k-points, surface states and underside included, so they aren't the material's own. The dipole is the whole cell's, and is positive where its positive end is on top. The room above a site is the mean distance to the inhibitors' nearest heavy atom from points 1.5, 3 and 4.5 Å above it, each counted up to 6 Å. Positions are those of the precursor and the atoms that hold it, with the vacuum along +z.", "rates": "Rates are by transition-state theory, from each named method's energies on r²SCAN+rVV10's structures, with a value for each temperature. The spread is the range of the methods' logarithms. rev-vdW-DF2 and optB88-vdW are close kin, so their agreement shows little. Gases are ideal, with their translation, rigid rotation, symmetry number and spin. Calculated vibrations are r²SCAN+rVV10's harmonic ones, of the whole molecule and of the surface's light atoms that it engages. A small imaginary one counts as real, and any under 50 cm⁻¹ is raised to that. Estimated vibrations come from a rule of ours, which turns a gas's rigid motions into soft vibrations and is fitted to calculated ones, so their prefactors are only typical ones. On 919 calculated states, most of them outside that fit, it misses the free energy's thermal part by 12% on average (about 13-fold in a rate at 280 °C), and by far more with bulky ligands, so it's shifted to match a like calculated state where there is one. Every site is taken to cover 0.2 nm², to match the calculated one, to ignore its neighbours and to trap each molecule that strikes it while it's empty. Desorption follows from that by detailed balance. “At once” marks a constant over kT/h, about 10¹³ s⁻¹, where this theory fails and no spread is given. A reaction's rate is how fast an unreacted site is converted for good, if that were its only reaction. A product can fall back until its by-product leaves, or until a further step uses it up, which is assumed to take a second. Only the time that a site spends unreacted is counted, so a rate can exceed that step's. The rate includes the wait for a molecule, so it can't exceed the collisions, and methods that all reach that limit may still differ on the barrier. Tunnelling, other conformers and a weakly bound molecule's free gliding are left out, so the spread isn't the whole error. These are single steps on an ideal face, and not rates of growth."}, "known_errors": ["This method's transition states missed our check against measurements: r²SCAN+rVV10 put 18 of 19, mostly of small molecules on silicon and metals, lower against the gas than experiments do, and was off by 0.38 eV on average (76% of their mean size, or 3.7 decades in a rate at 250 °C), and rev-vdW-DF2 by 0.30 eV (59%). A second check judged r²SCAN+rVV10's mean errors by pass marks that we fixed beforehand. Its measurements are mostly of small molecules, and its desorptions mostly of weakly bound ones, near 200 K. The 55 free-energy barriers to desorption from metals were 22% off, mostly too high, which passes, but is no better than guessing one value for all (rev-vdW-DF2 was 30% off, mostly too low, and misses). Without Au and Ag r²SCAN+rVV10's error is 32%, which would miss. The 31 on bare oxides and graphite were 18% off, which passes (rev-vdW-DF2 was 29% off, and misses). The 20 prefactors of desorption were 1.5 decades off, mostly too high, which only just passes, but is no better than guessing one value for all. The 16 free-energy barriers to a first reaction on metals were 26% off, mostly too low, which misses (rev-vdW-DF2 was 26% off, mostly too low, and misses). The 14 free-energy barriers to a layer's decomposition on metals were 51% off, mostly too high, which misses, and is no better than guessing one value for all (rev-vdW-DF2 was 50% off, and misses). The worst was four times too high, in a perfect layer that left its fragments no free site, and 3 more layers gave no value. The 10 chances that a precursor reacts at a collision were 4.2 decades off, too high in 8, which misses, and is no better than guessing one value for all (rev-vdW-DF2 was 4.0 decades off, too high in 8, and misses). About half of those references are our estimates from the dose that saturates a face, whereas the calculation is for its best site. The 12 chances that H₂ or CH₄ reacts at a collision with a metal were 1.6 decades off, too high in 12, which passes (rev-vdW-DF2 was 1.0 decades off, too high in 10, and passes). The 43 full layers' densities were 27% off, which misses. On metals the outcome was right for 42 of 43 molecules that react on heating, and 18 of 27 that leave whole, which misses. Another 5 of its slowest cases hadn't ended. No rate was checked for a precursor of Mo, Ru or Hf, on a native oxide, or for any precursor on a layer.", "The layer is one packing in a small periodic cell, on an ideal slab, and a missing molecule repeats in every cell. A real layer has a range of gaps, and boundaries and dirt, and can spread aside to make room. A co-reactant can also change it, as by hydrolysing a silane's remaining ligands. So these numbers don't say whether a real film grows. No barrier in a layer has been checked against a measurement.", "Forty cases on layers were searched again, from another seed and with twice the effort. In r²SCAN+rVV10, 76 bound states moved by 0.06 eV on average (5% of the binding), and three were lower by 0.2 to 0.9 eV. 126 reactions' tops moved by 0.15 eV (13% of their mean distance from the gas's level): 12 were lower by 0.2 to 1.3 eV, and 14 higher by 0.2 to 1.0. So the fastest rate at 250 °C moved over a hundredfold on 17 of 75 faces. Both searches share their potentials and their rules for sites, and can miss the same path.", "Outside the rates, energies are electronic ones, extrapolated to no smearing, with no zero-point, thermal or entropy terms and no spin–orbit coupling. They hold for this slab and coverage, and the slab's size wasn't varied for this case.", "These are calculated steps on ideal slabs, and no forecast of whether or where a film grows, even where the methods agree. A rule that we built on such steps called 22 of 50 published cases of selective deposition rightly (44%), where always saying “no selectivity” gets 25.", "The Ta₂O₅ slab isn't in its lowest form. The values here count from the slab as it was prepared, unless they say otherwise."], "doubts": ["This is one patch of 1.3 nm² of one glass, whose sites differ from each other and from other patches'."], "on_the_full_layer": {"the_layer_alone": {"room_above_the_roomiest_site_Å": 2.7, "gap_eV": {"r²SCAN+rVV10": 2.2, "HSE06-D3(BJ)": 2.99}, "band_edges_from_the_vacuum_eV": {"r²SCAN+rVV10": {"highest_filled": -4.74, "lowest_empty": -2.55}, "HSE06-D3(BJ)": {"highest_filled": -5.24, "lowest_empty": -2.24}}, "dipole_e_Å": 0.6}, "binding": {"value": {"quantity": "adsorption energy of the whole precursor, which is negative where it binds", "eV": {"r²SCAN+rVV10": -0.38, "HSE06-D3(BJ)": -0.44, "optB88-vdW": -0.49, "rev-vdW-DF2": -0.29}, "agreement": "The slab's 4 methods with dispersion agree on the sign, and span 0.20 eV, or 53% of r²SCAN+rVV10's value."}, "held_by": "no bond or hydrogen bond, going by distances", "shortest_distances_Å": {"its Hf to an inhibitor's H": 3.23}, "height_of_its_Hf_above_the_undisturbed_layer's_highest_heavy_atom_Å": 1.7, "bader_charge_of_the_bound_molecule_e": 0.01}, "reactions": [{"sort": "exchange of its Cl with the face's O–H", "equation": "O–H* + HfCl₄ → O–HfCl₃* + HCl"}, {"sort": "an attack across the C–O bond that anchors the inhibitor", "equation": "O–[C₆H₁₁]* + HfCl₄ → O–HfCl₃* + [C₆H₁₁]Cl", "outcome": "DFT converged a saddle, which in the learned potential leads from the whole precursor to the products. On the way in between the inhibitors, the potential found no hump that lay above both its own top of the reaction and a level 1.1 eV under the gas.", "values": [{"quantity": "energy of the saddle, from the layer and the gas apart", "eV": {"r²SCAN+rVV10": 1.04, "HSE06-D3(BJ)": 1.31, "optB88-vdW": 0.87, "rev-vdW-DF2": 1.29}, "agreement": "The slab's 4 methods with dispersion agree on the sign, and span 0.44 eV, or 42% of r²SCAN+rVV10's value."}, {"quantity": "barrier, from the bound precursor to the saddle", "eV": {"r²SCAN+rVV10": 1.42, "HSE06-D3(BJ)": 1.75, "optB88-vdW": 1.35, "rev-vdW-DF2": 1.59}, "agreement": "The slab's 4 methods with dispersion span 0.40 eV, or 28% of r²SCAN+rVV10's value."}, {"quantity": "reaction energy with all the products on the surface, from the layer and the gas apart", "eV": {"r²SCAN+rVV10": -0.72, "HSE06-D3(BJ)": -0.78, "optB88-vdW": -0.85, "rev-vdW-DF2": -0.5}, "agreement": "The slab's 4 methods with dispersion agree on the sign, and span 0.35 eV, or 49% of r²SCAN+rVV10's value."}, {"quantity": "reaction energy with its last product in the gas, from the layer and the gas apart", "eV": {"r²SCAN+rVV10": -0.08, "HSE06-D3(BJ)": -0.17, "optB88-vdW": -0.03, "rev-vdW-DF2": -0.05}, "agreement": "The slab's 4 methods with dispersion agree on the sign, and span 0.14 eV, about a value near zero."}], "states": [{"state": "the reaction's top", "energy_eV": 1.04, "lengths_Å": {"C137–Cl168": 3.07, "Hf167–O94": 1.97, "C137–O94": 2.51, "Hf167–Cl168": 2.46}, "height_of_its_Hf_above_the_undisturbed_layer's_highest_heavy_atom_Å": -1.6, "bonded_neighbours_Å": {"O94": "Hf167 1.97, Ta77 1.99", "C137": "C136 1.28, C138 1.42", "Hf167": "O94 1.97, Cl170 2.38, Cl169 2.38, Cl171 2.40, Cl168 2.46", "Cl168": "Hf167 2.46"}, "bader_charges_e": {"O94": -1.24, "C137": -0.38, "Hf167": 2.5, "Cl168": -0.69}, "gap_eV": {"r²SCAN+rVV10": 0.4, "HSE06-D3(BJ)": 1.16}, "dipole_e_Å": 0.04}, {"state": "the products on the surface", "energy_eV": -0.72, "lengths_Å": {"C137–Cl168": 1.76, "Hf167–O94": 1.89, "C137–O94": 3.88, "Hf167–Cl168": 3.69}, "height_of_its_Hf_above_the_undisturbed_layer's_highest_heavy_atom_Å": -1.6, "bonded_neighbours_Å": {"O94": "Hf167 1.89, Ta77 1.98", "C137": "C136 1.33, C138 1.49, Cl168 1.76", "Hf167": "O94 1.89, Cl171 2.31, Cl170 2.33, Cl169 2.33", "Cl168": "C137 1.76"}, "bader_charges_e": {"O94": -1.24, "C137": 0.02, "Hf167": 2.46, "Cl168": -0.29}, "gap_eV": {"r²SCAN+rVV10": 2.05, "HSE06-D3(BJ)": 2.83}, "dipole_e_Å": 0.29}, {"state": "the surface without what leaves", "energy_eV": -0.08, "lengths_Å": {"Hf167–O94": 1.87}, "height_of_its_Hf_above_the_undisturbed_layer's_highest_heavy_atom_Å": -1.5, "bonded_neighbours_Å": {"O94": "Hf167 1.87, Ta77 1.98", "Hf167": "O94 1.87, Cl170 2.32, Cl171 2.33, Cl169 2.34"}, "bader_charges_e": {"O94": -1.24, "Hf167": 2.46}, "gap_eV": {"r²SCAN+rVV10": 2.09, "HSE06-D3(BJ)": 2.88}, "dipole_e_Å": 0.22}]}], "not_searched": ["The clean face's reaction HfCl₄ → HfCl₃* + Cl* wasn't searched here."], "rates": {"celsius": [150, 250, 350], "gas_pressure_Pa": 10, "log10_collisions_with_a_site_per_second": [4.2, 4.1, 4.1], "the_whole_molecule": {"vibrations": "estimated", "entropy_of_adsorption_J_per_mol_K_at_250_C_and_1_bar": -164, "desorption": {"log10_rate_constant_per_second": {"r²SCAN+rVV10": ["at once", "at once", "at once"], "rev-vdW-DF2": ["at once", "at once", "at once"], "optB88-vdW": [12.0, 12.9, "at once"], "HSE06-D3(BJ)": [12.6, "at once", "at once"]}}, "log10_share_of_sites_taken_if_it_did_not_react": {"r²SCAN+rVV10": [-9.1, -9.8, -10.2], "rev-vdW-DF2": [-10.1, -10.6, -10.9], "optB88-vdW": [-7.8, -8.8, -9.4], "HSE06-D3(BJ)": [-8.4, -9.2, -9.8], "spread": [2.3, 1.8, 1.5]}}, "reactions": [{"equation": "O–H* + HfCl₄ → O–HfCl₃* + HCl"}, {"equation": "O–[C₆H₁₁]* + HfCl₄ → O–HfCl₃* + [C₆H₁₁]Cl, where the inhibitor's group is in square brackets", "vibrations": "estimated", "over_its_transition_state_from_the_bound_molecule": {"log10_prefactor_per_second_at_250_C": 11.2, "log10_rate_constant_per_second": {"r²SCAN+rVV10": [-4.6, -1.6, 0.5], "rev-vdW-DF2": [-6.6, -3.2, -0.9], "optB88-vdW": [-3.9, -1.0, 1.0], "HSE06-D3(BJ)": [-8.6, -4.8, -2.2], "spread": [4.7, 3.8, 3.2]}}, "log10_rate_per_site_per_second_if_it_were_the_only_reaction": {"r²SCAN+rVV10": [-13.7, -11.4, -9.8], "rev-vdW-DF2": [-16.8, -13.9, -11.8], "optB88-vdW": [-11.7, -9.7, -8.4], "HSE06-D3(BJ)": [-17.0, -14.0, -12.0], "spread": [5.3, 4.3, 3.6]}}]}}, "on_the_layer_with_one_molecule_missing": {"the_layer_alone": {"room_above_the_roomiest_site_Å": 4.0, "gap_eV": {"r²SCAN+rVV10": 2.17, "HSE06-D3(BJ)": 2.95}, "band_edges_from_the_vacuum_eV": {"r²SCAN+rVV10": {"highest_filled": -4.79, "lowest_empty": -2.62}, "HSE06-D3(BJ)": {"highest_filled": -5.27, "lowest_empty": -2.32}}, "dipole_e_Å": 0.56}, "binding": {"value": {"quantity": "adsorption energy of the whole precursor, which is negative where it binds", "eV": {"r²SCAN+rVV10": -1.61, "HSE06-D3(BJ)": -1.71, "optB88-vdW": -1.68, "rev-vdW-DF2": -1.4, "ωB97M-V": -1.7}, "agreement": "The slab's 5 methods with dispersion agree on the sign, and span 0.31 eV, or 19% of r²SCAN+rVV10's value."}, "held_by": "bonding of its Hf to the face's O and bonding of its Cl to the face's Ta", "shortest_distances_Å": {"its Cl to the face's Ta": 2.58, "its Hf to the face's O": 2.07}, "height_of_its_Hf_above_the_undisturbed_layer's_highest_heavy_atom_Å": -2.3, "bader_charge_of_the_bound_molecule_e": -0.02}, "reactions": [{"sort": "exchange of its Cl with the face's O–H", "equation": "O–H* + HfCl₄ → O–HfCl₃* + HCl"}, {"sort": "an attack across the C–O bond that anchors the inhibitor", "equation": "O–[C₆H₁₁]* + HfCl₄ → O–HfCl₃* + [C₆H₁₁]Cl", "outcome": "DFT converged a saddle, which in the learned potential leads from the whole precursor to the products. On the way in between the inhibitors, the potential found no hump that lay above both its own top of the reaction and a level 1.1 eV under the gas.", "values": [{"quantity": "energy of the saddle, from the layer and the gas apart", "eV": {"r²SCAN+rVV10": 0.38, "HSE06-D3(BJ)": 0.61, "optB88-vdW": 0.29, "rev-vdW-DF2": 0.54, "ωB97M-V": 0.73}, "agreement": "The slab's 5 methods with dispersion agree on the sign, and span 0.44 eV, or 116% of r²SCAN+rVV10's value."}, {"quantity": "barrier, from the bound precursor to the saddle", "eV": {"r²SCAN+rVV10": 1.99, "HSE06-D3(BJ)": 2.32, "optB88-vdW": 1.97, "rev-vdW-DF2": 1.94, "ωB97M-V": 2.43}, "agreement": "The slab's 5 methods with dispersion span 0.49 eV, or 25% of r²SCAN+rVV10's value."}, {"quantity": "reaction energy with all the products on the surface, from the layer and the gas apart", "eV": {"r²SCAN+rVV10": -0.86, "HSE06-D3(BJ)": -0.93, "optB88-vdW": -0.91, "rev-vdW-DF2": -0.73, "ωB97M-V": -0.95}, "agreement": "The slab's 5 methods with dispersion agree on the sign, and span 0.22 eV, or 26% of r²SCAN+rVV10's value."}, {"quantity": "reaction energy with its last product in the gas, from the layer and the gas apart", "eV": {"r²SCAN+rVV10": -0.03, "HSE06-D3(BJ)": -0.11, "optB88-vdW": 0.03, "rev-vdW-DF2": -0.04, "ωB97M-V": -0.04}, "agreement": "The slab's 5 methods with dispersion lie on both sides of zero, and span 0.14 eV."}], "states": [{"state": "the reaction's top", "energy_eV": 0.38, "lengths_Å": {"C138–Cl152": 2.4, "Hf151–O94": 1.97, "C138–O94": 3.02, "Hf151–Cl152": 2.45}, "height_of_its_Hf_above_the_undisturbed_layer's_highest_heavy_atom_Å": -1.2, "bonded_neighbours_Å": {"O94": "Ta77 1.91, Hf151 1.97", "C138": "C137 1.28, C139 1.46, Hf151 2.83", "Hf151": "O94 1.97, Cl155 2.36, Cl153 2.42, Cl152 2.45, Cl154 2.47, C138 2.83", "Cl152": "Hf151 2.45"}, "bader_charges_e": {"O94": -1.23, "C138": -0.25, "Hf151": 2.51, "Cl152": -0.54}, "gap_eV": {"r²SCAN+rVV10": 1.69, "HSE06-D3(BJ)": 2.4}, "dipole_e_Å": 0.09}, {"state": "the products on the surface", "energy_eV": -0.86, "lengths_Å": {"C138–Cl152": 1.79, "Hf151–O94": 1.87, "C138–O94": 4.05, "Hf151–Cl152": 2.8}, "height_of_its_Hf_above_the_undisturbed_layer's_highest_heavy_atom_Å": -1.2, "bonded_neighbours_Å": {"O94": "Hf151 1.87, Ta77 1.98", "C138": "C137 1.33, C139 1.49, Cl152 1.79", "Hf151": "O94 1.87, Cl153 2.35, Cl154 2.36, Cl155 2.38, Cl152 2.80", "Cl152": "C138 1.79, Hf151 2.80"}, "bader_charges_e": {"O94": -1.23, "C138": -0.01, "Hf151": 2.48, "Cl152": -0.33}, "gap_eV": {"r²SCAN+rVV10": 2.12, "HSE06-D3(BJ)": 2.92}, "dipole_e_Å": 0.45}, {"state": "the surface without what leaves", "energy_eV": -0.03, "lengths_Å": {"Hf151–O94": 1.86}, "height_of_its_Hf_above_the_undisturbed_layer's_highest_heavy_atom_Å": -1.3, "bonded_neighbours_Å": {"O94": "Hf151 1.86, Ta77 1.99", "Hf151": "O94 1.86, Cl153 2.32, Cl154 2.34, Cl155 2.35"}, "bader_charges_e": {"O94": -1.21, "Hf151": 2.46}, "gap_eV": {"r²SCAN+rVV10": 2.09, "HSE06-D3(BJ)": 2.87}, "dipole_e_Å": 0.16}]}], "not_searched": ["The clean face's reaction HfCl₄ → HfCl₃* + Cl* wasn't searched here."], "rates": {"celsius": [150, 250, 350], "gas_pressure_Pa": 10, "log10_collisions_with_a_site_per_second": [4.2, 4.1, 4.1], "the_whole_molecule": {"vibrations": "estimated", "entropy_of_adsorption_J_per_mol_K_at_250_C_and_1_bar": -185, "desorption": {"log10_prefactor_per_second_at_250_C": 17.6, "arrhenius_activation_energy_eV_at_250_C": {"r²SCAN+rVV10": 1.61, "rev-vdW-DF2": 1.41, "optB88-vdW": 1.69, "HSE06-D3(BJ)": 1.72, "ωB97M-V": 1.7}, "log10_rate_constant_per_second": {"r²SCAN+rVV10": [-1.6, 2.1, 4.5], "rev-vdW-DF2": [0.8, 4.0, 6.2], "optB88-vdW": [-2.6, 1.3, 3.9], "HSE06-D3(BJ)": [-2.9, 1.1, 3.7], "ωB97M-V": [-2.7, 1.2, 3.8], "spread": [3.7, 2.9, 2.5]}}, "log10_share_of_sites_taken_if_it_did_not_react": {"r²SCAN+rVV10": [0.0, 0.0, -0.6], "rev-vdW-DF2": [0.0, -0.3, -2.1], "optB88-vdW": [0.0, 0.0, -0.2], "HSE06-D3(BJ)": [0.0, 0.0, -0.2], "ωB97M-V": [0.0, 0.0, -0.2], "spread": [0.0, 0.3, 1.9]}}, "reactions": [{"equation": "O–H* + HfCl₄ → O–HfCl₃* + HCl"}, {"equation": "O–[C₆H₁₁]* + HfCl₄ → O–HfCl₃* + [C₆H₁₁]Cl, where the inhibitor's group is in square brackets", "vibrations": "estimated", "over_its_transition_state_from_the_bound_molecule": {"log10_prefactor_per_second_at_250_C": 13.1, "log10_rate_constant_per_second": {"r²SCAN+rVV10": [-10.4, -5.9, -2.9], "rev-vdW-DF2": [-9.8, -5.5, -2.5], "optB88-vdW": [-10.3, -5.8, -2.8], "HSE06-D3(BJ)": [-14.4, -9.1, -5.6], "ωB97M-V": [-15.7, -10.2, -6.4], "spread": [5.9, 4.7, 3.9]}}, "log10_rate_per_site_per_second_if_it_were_the_only_reaction": {"r²SCAN+rVV10": [-10.4, -6.0, -3.5], "rev-vdW-DF2": [-9.8, -5.7, -4.6], "optB88-vdW": [-10.3, -5.8, -3.0], "HSE06-D3(BJ)": [-14.4, -9.1, -5.7], "ωB97M-V": [-15.7, -10.2, -6.6], "spread": [5.9, 4.5, 3.6]}}]}}, "run_times": ["annealing of the layer with the learned potential PET-MAD and D3(BJ), 2 runs (150 to 166 atoms): 351 to 635 s each on 16 vCPUs (Intel Xeon).", "search for the precursor's poses on the layer with the learned potential PET-MAD and D3(BJ), 2 runs (155 to 171 atoms): 698 to 708 s each on 16 vCPUs (Intel Xeon).", "search for the precursor's reaction in the layer with the learned potential PET-MAD and D3(BJ), 4 runs (155 to 171 atoms): 2,688 to 4,242 s each on 16 vCPUs (AMD EPYC, Intel Xeon).", "r²SCAN+rVV10 relaxation of a molecule in the DFT code, with the learned potential PET-MAD choosing the steps, 4 runs (2 to 18 atoms): 15 to 53 s each on 8 vCPUs (AMD EPYC).", "r²SCAN+rVV10 single point of a molecule in the DFT code, with a search for lower electronic states, 4 runs (2 to 18 atoms): 16 to 55 s each on 8 vCPUs (AMD EPYC).", "r²SCAN+rVV10 relaxation, with the learned potential PET-MAD choosing the steps, 22 runs (137 to 171 atoms): 30 to 384 s each on 16 vCPUs (AMD EPYC, Intel Xeon).", "anneals by molecular dynamics, and relaxations with a learned potential, and not DFT, 6 runs (155 to 171 atoms): 119 to 152 s each on one shared H100.", "r²SCAN+rVV10 single point, with a search for lower electronic states, 17 runs (137 to 171 atoms): 213 to 997 s each on 16 vCPUs (AMD EPYC, Intel Xeon).", "r²SCAN+rVV10 search for a saddle in the DFT code, with the learned potential PET-MAD choosing the steps, 6 runs (155 to 171 atoms): 122 to 434 s each on 16 vCPUs (AMD EPYC, Intel Xeon).", "r²SCAN+rVV10 held relaxation, with the learned potential PET-MAD choosing the steps (171 atoms): 130 s on 16 vCPUs (Intel Xeon).", "rev-vdW-DF2 single point, with a search for lower electronic states, 2 runs (150 to 166 atoms): 66 to 85 s each on 16 vCPUs (AMD EPYC, Intel Xeon).", "optB88-vdW single point, with a search for lower electronic states, 2 runs (150 to 166 atoms): 61 to 66 s each on 16 vCPUs (AMD EPYC).", "HSE06-D3(BJ) single point, with a search for lower electronic states, 2 runs (150 to 166 atoms): 791 to 812 s each on 16 vCPUs (Intel Xeon).", "rev-vdW-DF2 single point of a molecule in the DFT code, with a search for lower electronic states, 4 runs (2 to 18 atoms): 15 to 61 s each on 8 vCPUs (AMD EPYC).", "optB88-vdW single point of a molecule in the DFT code, with a search for lower electronic states, 4 runs (2 to 18 atoms): 11 to 62 s each on 8 vCPUs (AMD EPYC).", "HSE06-D3(BJ) single point of a molecule in the DFT code, with a search for lower electronic states, 2 runs (2 to 5 atoms): 14 to 31 s each on 8 vCPUs (AMD EPYC).", "HSE06-D3(BJ) single point of a molecule in the DFT code, with a search for lower electronic states, 2 runs (18 atoms): 27 to 28 s each on 16 vCPUs (AMD EPYC).", "rev-vdW-DF2 single points on 8 structures in the DFT code, with a search for lower electronic states (171 atoms): 769 s on 16 vCPUs (AMD EPYC).", "optB88-vdW single points on 8 structures in the DFT code, with a search for lower electronic states (171 atoms): 667 s on 16 vCPUs (AMD EPYC).", "HSE06-D3(BJ) single points on 8 structures in the DFT code, with a search for lower electronic states (171 atoms): 4,619 s on 16 vCPUs (AMD EPYC).", "r²SCAN+rVV10 force constants by finite differences in the DFT code, 4 runs (150 to 171 atoms): 227 to 774 s each on 16 vCPUs (AMD EPYC).", "r²SCAN+rVV10 force constants by finite differences in the DFT code (5 atoms): 127 s on 8 vCPUs (AMD EPYC).", "ωB97M-V single point, with a search for lower electronic states (150 atoms): 2,193 s on 16 vCPUs (AMD EPYC).", "ωB97M-V single point of a molecule in the DFT code, with a search for lower electronic states, 2 runs (2 to 5 atoms): 35 to 54 s each on 8 vCPUs (AMD EPYC).", "ωB97M-V single point of a molecule in the DFT code, with a search for lower electronic states (18 atoms): 93 s on 16 vCPUs (AMD EPYC).", "rev-vdW-DF2 single points on 7 structures in the DFT code, with a search for lower electronic states (155 atoms): 533 s on 16 vCPUs (AMD EPYC).", "optB88-vdW single points on 7 structures in the DFT code, with a search for lower electronic states (155 atoms): 485 s on 16 vCPUs (AMD EPYC).", "HSE06-D3(BJ) single points on 7 structures in the DFT code, with a search for lower electronic states (155 atoms): 3,467 s on 16 vCPUs (AMD EPYC).", "ωB97M-V single points on 7 structures in the DFT code, with a search for lower electronic states (155 atoms): 12,550 s on 16 vCPUs (AMD EPYC)."]}